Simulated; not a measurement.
{"material": "amorphous Hf₅₉Ti₄₁ oxide", "family": "amorphous high-κ oxides", "design": {"base": "Hf", "second": "Ti", "second_percent": 41, "third": null, "third_percent": 0, "fourth": null, "fourth_percent": 0, "nitrogen": 0}, "nominal_atomic_percent": {"Hf": 19.67, "O": 66.67, "Ti": 13.67}, "method": "One cell of this glass, which learned potentials quenched from the melt and DFT then relaxed. One cell's values scatter about the glass's. Springs kept the hot anions from pairing. So fast a quench leaves more disorder than a real glass has, and the composition may really crystallise or unmix. VASP then calculated the cells in r²SCAN+rVV10 at one k-point, without spin. A cell counts as relaxed if no force is over 0.15 eV/Å. A learned potential proposes how the ions follow a strain or a field, and directions in which it slides are pinned. That can leave one cell's modulus a fifth too high. The moduli are Voigt's averages, an upper bound. Neighbours are counted within 1.32 times the cation's usual distance to its three nearest anions, and their means are over the cations. The mean bond length averages each kind of bond's median. The formation energy is from the elements' crystals and molecules, whose runs had their own cutoff and k-meshes, with no correction. The electrons' responses are plain r²SCAN's. The spectrum is of independent electrons on a finer mesh, with the empty bands raised by HSE06's shift. Tauc's line is fitted where α is 30,000 to 200,000 per cm, and no gap is given where it ends well below the cells' lowest transitions. The index is at 633 nm, from ε∞ in a finite field, with that spectrum's dispersion.", "check_against_measurements": {"summary": "Against measurements on dense films and bulk glasses of oxides and oxynitrides, this method's mean error, and its root-mean-square error in a change, were: density 1% low and 5% (45 cases); Young's modulus 18% low and 21% (29 cases); index 1% high and 3% (34 cases); dielectric constant κ 3% low and 37% (76 cases); Tauc gap 13% low and 23% (31 cases, and 1 with no value). Over amorphous materials of all sorts, they were 1% high and 2% for 50 bond lengths, and 1% high and 13% for 53 coordination numbers. No formation energy or thermal conductivity was compared.", "properties": {"density": {"bar": "met", "least_change_taken_as_resolved": "12%"}, "Young's modulus": {"bar": "missed, with an error in a change of 21% (23% among films), against a bar of 11% and 64% for predicting no change", "least_change_taken_as_resolved": "26%"}, "refractive index": {"bar": "missed, with an error in a change of 4.1% among films, against a bar of 3.5% and 19% for predicting no change", "least_change_taken_as_resolved": "7%"}, "dielectric constant κ": {"bar": "missed, with an error in a change of 37% (45% among films), against a bar of 15% and 90% for predicting no change", "least_change_taken_as_resolved": "57%"}, "Tauc gap": {"bar": "missed, with an error in a change of 23%, against a bar of 9% and 39% for predicting no change", "least_change_taken_as_resolved": "26%"}, "mean bond length": {"bar": "missed, with an error in a change of 2.7% among films, against a bar of 2% and 22% for predicting no change", "least_change_taken_as_resolved": "4%"}, "mean coordination number": {"bar": "missed, with an error in a change of 13% (15% among films), against a bar of 10% and 69% for predicting no change", "least_change_taken_as_resolved": "17%"}}}, "atoms_in_the_cell": {"Hf": 20, "O": 68, "Ti": 14}, "density_g_per_cm3": 7.348, "youngs_modulus_gpa": 134.645, "mean_coordination": 6.147, "mean_bond_length_angstrom": 2.037, "formation_energy_ev_per_atom": -3.538, "static_dielectric_constant": 23.697, "refractive_index": 2.219, "tauc_gap_ev": 4.207, "bulk_modulus_gpa": 120.993, "shear_modulus_gpa": 51.214, "electronic_dielectric_constant": 4.716, "hse06_gap_between_levels_at_gamma_ev": 4.183, "failures": [], "structure_from_the_learned_potential": {"cubic_cell_side_angstrom": 10.659, "positions_angstrom": {"Hf": [[5.892, 1.852, 0.828], [0.786, 5.631, 3.335], [5.38, 5.98, 0.649], [9.159, 1.043, 4.3], [5.975, 9.521, 7.791], [2.97, 3.905, 0.67], [0.956, 8.835, 3.291], [8.309, 6.951, 2.576], [2.761, 4.071, 6.528], [7.961, 6.606, 6.084], [10.386, 3.521, 5.962], [3.561, 1.359, 8.856], [3.287, 7.274, 9.217], [6.205, 9.279, 0.85], [7.952, 1.836, 7.874], [10.545, 6.582, 7.685], [5.213, 5.077, 3.61], [7.975, 7.072, 9.766], [5.313, 1.4, 4.691], [0.566, 9.818, 9.704]], "O": [[1.779, 8.138, 10.163], [3.579, 2.457, 5.304], [2.037, 7.156, 3.91], [10.241, 7.363, 3.304], [1.417, 9.762, 5.154], [7.956, 10.44, 7.764], [9.407, 8.087, 6.655], [1.563, 3.729, 2.25], [7.516, 5.234, 4.549], [0.351, 10.107, 7.729], [4.153, 6.481, 2.434], [3.658, 8.124, 5.57], [3.998, 5.055, 5.229], [4.702, 4.156, 1.74], [3.572, 5.931, 7.549], [7.339, 0.346, 0.848], [0.61, 1.878, 4.261], [8.685, 9.927, 5.098], [7.71, 7.786, 4.383], [6.105, 3.284, 4.149], [9.711, 2.358, 8.887], [0.452, 5.74, 9.572], [2.977, 0.247, 6.949], [6.328, 7.661, 6.929], [4.656, 7.805, 10.6], [2.145, 1.039, 1.909], [8.789, 3.076, 4.481], [2.158, 0.247, 9.687], [1.668, 3.066, 10.005], [5.35, 0.557, 8.593], [5.388, 6.929, 4.472], [1.377, 2.372, 6.569], [9.963, 8.035, 9.312], [5.919, 10.121, 5.649], [4.059, 8.712, 8.012], [6.463, 2.107, 6.412], [5.399, 9.214, 2.922], [1.621, 7.698, 7.5], [6.855, 5.391, 2.29], [4.705, 10.646, 0.706], [6.251, 5.205, 6.625], [0.696, 4.521, 7.549], [3.63, 3.069, 7.918], [9.206, 6.728, 0.717], [7.203, 0.714, 3.764], [8.084, 9.095, 2.227], [6.897, 8.802, 9.537], [9.764, 0.393, 10.494], [0.074, 9.045, 1.151], [9.837, 5.677, 5.876], [9.791, 3.746, 0.247], [3.557, 5.481, 10.309], [3.614, 0.271, 4.234], [6.611, 5.621, 9.865], [9.482, 5.016, 2.766], [1.318, 6.135, 1.44], [9.645, 1.677, 2.0], [7.488, 2.937, 1.548], [8.484, 3.641, 6.986], [2.815, 9.088, 2.483], [9.495, 1.349, 6.292], [6.844, 7.39, 1.104], [4.187, 2.453, 10.532], [1.248, 4.446, 4.915], [4.984, 1.549, 2.627], [10.299, 10.391, 3.176], [7.279, 2.279, 9.739], [8.563, 6.171, 8.09]], "Ti": [[2.241, 1.129, 5.493], [7.056, 3.804, 5.82], [0.199, 3.787, 9.371], [0.812, 2.076, 2.475], [4.794, 6.593, 6.321], [0.348, 7.047, 0.236], [9.337, 10.292, 1.539], [9.463, 9.903, 6.818], [6.965, 9.513, 4.246], [8.881, 2.217, 0.119], [3.908, 7.854, 3.59], [8.022, 3.985, 2.978], [2.464, 9.057, 6.604], [3.707, 0.115, 2.335]]}}, "structure_relaxed_by_dft": {"cubic_cell_side_angstrom": 10.638, "positions_angstrom": {"Hf": [[5.88, 1.835, 0.799], [0.78, 5.611, 3.34], [5.376, 5.958, 0.639], [9.134, 1.036, 4.3], [5.976, 9.513, 7.765], [2.957, 3.907, 0.665], [0.943, 8.816, 3.29], [8.289, 6.924, 2.58], [2.754, 4.078, 6.52], [7.96, 6.585, 6.072], [10.362, 3.503, 5.951], [3.552, 1.362, 8.841], [3.278, 7.257, 9.203], [6.186, 9.249, 0.821], [7.923, 1.84, 7.848], [10.538, 6.562, 7.666], [5.182, 5.069, 3.599], [7.973, 7.055, 9.755], [5.302, 1.403, 4.666], [0.566, 9.793, 9.696]], "O": [[1.771, 8.118, 10.157], [3.569, 2.459, 5.291], [2.035, 7.136, 3.902], [10.214, 7.338, 3.304], [1.413, 9.736, 5.144], [7.941, 10.425, 7.744], [9.402, 8.068, 6.641], [1.564, 3.73, 2.257], [7.54, 5.232, 4.539], [0.358, 10.088, 7.716], [4.163, 6.498, 2.413], [3.646, 8.121, 5.557], [3.972, 5.063, 5.215], [4.67, 4.157, 1.744], [3.561, 5.921, 7.534], [7.335, 0.338, 0.837], [0.598, 1.85, 4.25], [8.652, 9.91, 5.101], [7.688, 7.774, 4.377], [6.096, 3.29, 4.134], [9.68, 2.359, 8.868], [0.444, 5.725, 9.554], [2.981, 0.256, 6.945], [6.324, 7.654, 6.908], [4.662, 7.797, 10.571], [2.141, 1.047, 1.906], [8.766, 3.063, 4.472], [2.146, 0.252, 9.677], [1.663, 3.055, 9.985], [5.351, 0.561, 8.591], [5.374, 6.919, 4.464], [1.371, 2.363, 6.561], [9.939, 8.016, 9.304], [5.901, 10.104, 5.635], [4.063, 8.692, 7.992], [6.449, 2.103, 6.388], [5.372, 9.208, 2.909], [1.628, 7.689, 7.515], [6.833, 5.369, 2.293], [4.691, 10.628, 0.695], [6.23, 5.212, 6.59], [0.709, 4.513, 7.533], [3.63, 3.07, 7.903], [9.194, 6.698, 0.73], [7.182, 0.715, 3.754], [8.051, 9.07, 2.228], [6.894, 8.784, 9.51], [9.752, 0.399, 10.485], [0.064, 9.016, 1.153], [9.846, 5.672, 5.854], [9.79, 3.734, 0.264], [3.556, 5.471, 10.275], [3.606, 0.271, 4.227], [6.619, 5.592, 9.845], [9.474, 4.984, 2.757], [1.334, 6.104, 1.44], [9.623, 1.674, 2.011], [7.466, 2.924, 1.538], [8.463, 3.652, 6.969], [2.786, 9.078, 2.477], [9.476, 1.362, 6.287], [6.839, 7.367, 1.098], [4.173, 2.455, 10.511], [1.25, 4.413, 4.9], [4.976, 1.546, 2.615], [10.247, 10.345, 3.176], [7.259, 2.278, 9.721], [8.558, 6.155, 8.068]], "Ti": [[2.236, 1.137, 5.481], [7.038, 3.804, 5.8], [0.197, 3.777, 9.351], [0.812, 2.083, 2.466], [4.784, 6.6, 6.31], [0.352, 7.025, 0.253], [9.304, 10.266, 1.537], [9.452, 9.88, 6.807], [6.941, 9.484, 4.225], [8.857, 2.211, 0.121], [3.889, 7.849, 3.583], [8.007, 3.968, 2.967], [2.465, 9.055, 6.611], [3.711, 0.108, 2.329]]}}, "run_times": ["melt and quench on the learned potential PET-MAD-S 1.6 (with VASP's single points, to correct its pressure), 3 runs (102 atoms): 5,395 to 6,738 s each on 4 vCPUs (AMD EPYC).", "r²SCAN+rVV10 relaxation in VASP, 6 runs (99 to 102 atoms): 433 to 1,187 s each on 16 vCPUs (AMD EPYC, Intel Xeon).", "r²SCAN response to a field in VASP, 4 runs (102 atoms): 888 to 1,934 s each on 16 vCPUs (AMD EPYC, Intel Xeon).", "r²SCAN+rVV10 force constants in VASP, 4 runs (102 atoms): 697 to 2,130 s each on 16 vCPUs (AMD EPYC, Intel Xeon).", "r²SCAN+rVV10 elastic constants in VASP, 6 runs (99 to 102 atoms): 1,168 to 3,913 s each on 16 vCPUs (AMD EPYC, Intel Xeon).", "HSE06 levels in VASP, 4 runs (102 atoms): 179 to 369 s each on 16 vCPUs (AMD EPYC, Intel Xeon).", "r²SCAN optical spectrum in VASP, 4 runs (102 atoms): 530 to 974 s each on 16 vCPUs (AMD EPYC, Intel Xeon).", "melt and quench on the learned potential PET-MAD-S 1.6, 3 runs (99 to 102 atoms): 3,831 to 4,366 s each on 4 vCPUs (Intel Xeon)."]}